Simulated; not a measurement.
{"formula": "KTl2VO4", "space_group": "Pmn2_1", "property": "effective masses", "method": {"name": "r²SCAN+rVV10 without spin–orbit coupling or phonons, as the bare bands' conductivity masses, averaged over each edge's carriers at 300 K", "program": "The DFT code and BoltzTraP2 26.3.1", "known_error": "In our tests against HSE06 with spin–orbit coupling, r²SCAN's mean masses were 8% off for the electrons of 12 semiconductors and 13% off for the holes of nine, which were mostly too light."}, "notes": ["The layers lie in the ac plane.", "A carrier's mass is the harmonic mean over directions.", "The distance to the next band is the least at one k-point, among the states within 0.1 eV of the edge.", "Spin–orbit coupling on its heavy atoms can change the masses markedly.", "Coordinates of k are in the reciprocal axes of the conventional cell.", "The remaining notes are on the crystal's structure and ground state.", "In our tests on thirteen oxides of pentavalent V, the gap in r²SCAN was from 13% narrower than the measured one to 30% wider, and more often wider."], "values": {"electron_mass_mₑ": 0.87, "electron_masses_by_direction_mₑ": {"along a": 0.6, "along c": 0.79, "along b": 2.0}, "electron_mass_within_layers_mₑ": 0.68, "electron_density_of_states_mass_mₑ": 1.5, "effective_density_of_conduction_states_at_300_K_per_cm3": 4.4e+19, "conduction_bottom_at": "near k = (0, 0.5, 0.21)", "distance_to_the_next_conduction_band_eV": 0.4, "hole_mass_mₑ": 1.7, "hole_masses_by_direction_mₑ": {"along a": 0.89, "along c": 1.8, "along b": 12}, "hole_mass_within_layers_mₑ": 1.2, "hole_density_of_states_mass_mₑ": 2.4, "effective_density_of_valence_states_at_300_K_per_cm3": 9.4e+19, "valence_top_at": "Γ", "distance_to_the_next_valence_band_eV": 0.64}, "structure": {"cell": {"a": 7.695, "b": 7.503, "c": 5.608}, "sites": [["K", "2a", 0, 0.1313, 0], ["Tl", "4b", 0.2493, 0.3388, 0.489], ["V", "2a", 0, 0.8828, 0.5013], ["O", "2a", 0, 0.1142, 0.4891], ["O", "2a", 0, 0.8182, 0.7982], ["O", "4b", 0.1805, 0.8058, 0.3615]], "relaxed_in": "r²SCAN+rVV10", "starting_structure": "a calculated one from the Alexandria database"}, "ground_state": {"method": "r²SCAN+rVV10", "program": "dft", "energy_above_hull_meV_per_atom": 33, "magnetic_order": "none"}, "run_times": {"this_property": ["r²SCAN+rVV10 single point with band energies, 5 runs (16 atoms, 36 k-points): from 7 s (bands at 39 k-points) to 81 s (bands at 320 k-points) on 16 vCPUs (Intel Xeon), summing to 2.8 min.", "r²SCAN+rVV10 single point with band energies (16 atoms, 36 k-points, bands at 1 k-point): 22 s on 4 vCPUs (Intel Xeon).", "BoltzTraP2, band interpolation and Boltzmann transport (16 atoms, 3 bands, 460 irreducible k-points): 4 s on 4 vCPUs (AMD EPYC).", "Together these used 47 vCPU-minutes."]}}